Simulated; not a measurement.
{"series": "on β-Si₃N₄(0001) with 6.0 NH₂ and 6.0 NH per nm²: M(EtCp)₂ binds at N–H and loses EtCp as EtCpH", "what_changes": "the central atom M", "about": "These values are gathered from the members' own records, and the series may have further members that aren't given here. A pair of members is compared in the methods that have both. The methods disagree on it if two put it in opposite orders, each by more than any stated margin, and it's otherwise too close to tell if one is within that margin. Signs are counted likewise. A percentage is null where the mean size is within the margin. Agreement between methods doesn't show that they're right.", "quantities": [{"quantity": "the saddle's energy from the gas, in eV", "methods_and_checks": [{"for": ["Mn"], "about": "Plane-wave PAW DFT on slabs in the DFT code, with no zero-point terms. A learned potential proposed the structures, r²SCAN+rVV10 converged them, and any other method is a single point on those. This sort of step missed our check against measurements. Against 4 measured apparent activation energies, of silanes with silica's OH and of water with Al–CH₃, with zero-point terms added, r²SCAN+rVV10 was off by 0.27 eV on average (31% of their mean size), and too low in 2. On the same structures the error was 0.26 eV (30%) in HSE06-D3(BJ), 0.28 eV (33%) in rev-vdW-DF2, 0.48 eV (56%) in RPBE. Of 5 differences over 0.3 eV between those cases, r²SCAN+rVV10 had the right sign in 3, and was off by 0.45 eV (55%) on average. One reference was measured in supercritical CO₂, and one is our slope through two measured rates. No barrier of a metal precursor, or on a nitride, was checked. As a rough test of energies, one molecule's ligand exchanges in r²SCAN+rVV10 released this share of a whole cycle's measured heat, which includes the film's condensation: 72% for Al₂O₃. RPBE has no dispersion term, so can put a state that dispersion binds, as it does a large adsorbed molecule, far too high. The methods' agreement is therefore also counted without it. A value “on a cluster” is a hybrid's on the slab, corrected to the named method on a cluster that is cut from it, and so isn't independent of that hybrid's."}, {"for": ["Ru"], "about": "Plane-wave PAW DFT on slabs in the DFT code, with no zero-point terms. A learned potential proposed the structures, r²SCAN+rVV10 converged them, and any other method is a single point on those. This sort of step missed our check against measurements. Against 4 measured apparent activation energies, of silanes with silica's OH and of water with Al–CH₃, with zero-point terms added, r²SCAN+rVV10 was off by 0.27 eV on average (31% of their mean size), and too low in 2. On the same structures the error was 0.26 eV (30%) in HSE06-D3(BJ), 0.28 eV (33%) in rev-vdW-DF2, 0.48 eV (56%) in RPBE. Of 5 differences over 0.3 eV between those cases, r²SCAN+rVV10 had the right sign in 3, and was off by 0.45 eV (55%) on average. One reference was measured in supercritical CO₂, and one is our slope through two measured rates. No barrier of a metal precursor, or on a nitride, was checked. As a rough test of energies, one molecule's ligand exchanges in r²SCAN+rVV10 released this share of a whole cycle's measured heat, which includes the film's condensation: 72% for Al₂O₃. RPBE has no dispersion term, so can put a state that dispersion binds, as it does a large adsorbed molecule, far too high. The methods' agreement is therefore also counted without it."}], "members": [{"member": "Mn", "note": "Its own record lists a doubt.", "r²SCAN+rVV10": 0.32, "HSE06-D3(BJ)": 0.19, "rev-vdW-DF2": 0.42, "RPBE": 1.88}, {"member": "Ru", "r²SCAN+rVV10": 2.19, "HSE06-D3(BJ)": 2.33, "rev-vdW-DF2": 2.23, "RPBE": 3.9, "ωB97M-V": 2.61}], "agreement": {"margin": 0.03, "all methods but RPBE": {"on_each_member's_sign": {"agree": 2, "disagree": 0}, "on_each_pair's_order": {"agree": 1, "disagree": 0}}, "all methods": {"on_each_member's_sign": {"agree": 2, "disagree": 0}, "on_each_pair's_order": {"agree": 1, "disagree": 0}}, "HSE06-D3(BJ) against r²SCAN+rVV10": {"on_each_member's_sign": {"agree": 2, "disagree": 0}, "on_each_pair's_order": {"agree": 1, "disagree": 0}, "mean_difference": 0.005, "mean_absolute_difference_as_percent_of_the_mean_size": 10.8, "mean_absolute_difference_in_changes_between_members_as_percent_of_their_mean_size": 14.4}, "rev-vdW-DF2 against r²SCAN+rVV10": {"on_each_member's_sign": {"agree": 2, "disagree": 0}, "on_each_pair's_order": {"agree": 1, "disagree": 0}, "mean_difference": 0.07, "mean_absolute_difference_as_percent_of_the_mean_size": 5.6, "mean_absolute_difference_in_changes_between_members_as_percent_of_their_mean_size": 3.2}, "RPBE against r²SCAN+rVV10": {"on_each_member's_sign": {"agree": 2, "disagree": 0}, "on_each_pair's_order": {"agree": 1, "disagree": 0}, "mean_difference": 1.63, "mean_absolute_difference_as_percent_of_the_mean_size": 130.3, "mean_absolute_difference_in_changes_between_members_as_percent_of_their_mean_size": 8.0}}}, {"quantity": "the reaction energy, in eV", "methods_and_checks": [{"for": ["Mn"], "about": "Plane-wave PAW DFT on slabs in the DFT code, with no zero-point terms. A learned potential proposed the structures, r²SCAN+rVV10 converged them, and any other method is a single point on those. This sort of step missed our check against measurements. Against 4 measured apparent activation energies, of silanes with silica's OH and of water with Al–CH₃, with zero-point terms added, r²SCAN+rVV10 was off by 0.27 eV on average (31% of their mean size), and too low in 2. On the same structures the error was 0.26 eV (30%) in HSE06-D3(BJ), 0.28 eV (33%) in rev-vdW-DF2, 0.48 eV (56%) in RPBE. Of 5 differences over 0.3 eV between those cases, r²SCAN+rVV10 had the right sign in 3, and was off by 0.45 eV (55%) on average. One reference was measured in supercritical CO₂, and one is our slope through two measured rates. No barrier of a metal precursor, or on a nitride, was checked. As a rough test of energies, one molecule's ligand exchanges in r²SCAN+rVV10 released this share of a whole cycle's measured heat, which includes the film's condensation: 72% for Al₂O₃. RPBE has no dispersion term, so can put a state that dispersion binds, as it does a large adsorbed molecule, far too high. The methods' agreement is therefore also counted without it. A value “on a cluster” is a hybrid's on the slab, corrected to the named method on a cluster that is cut from it, and so isn't independent of that hybrid's."}, {"for": ["Ru"], "about": "Plane-wave PAW DFT on slabs in the DFT code, with no zero-point terms. A learned potential proposed the structures, r²SCAN+rVV10 converged them, and any other method is a single point on those. This sort of step missed our check against measurements. Against 4 measured apparent activation energies, of silanes with silica's OH and of water with Al–CH₃, with zero-point terms added, r²SCAN+rVV10 was off by 0.27 eV on average (31% of their mean size), and too low in 2. On the same structures the error was 0.26 eV (30%) in HSE06-D3(BJ), 0.28 eV (33%) in rev-vdW-DF2, 0.48 eV (56%) in RPBE. Of 5 differences over 0.3 eV between those cases, r²SCAN+rVV10 had the right sign in 3, and was off by 0.45 eV (55%) on average. One reference was measured in supercritical CO₂, and one is our slope through two measured rates. No barrier of a metal precursor, or on a nitride, was checked. As a rough test of energies, one molecule's ligand exchanges in r²SCAN+rVV10 released this share of a whole cycle's measured heat, which includes the film's condensation: 72% for Al₂O₃. RPBE has no dispersion term, so can put a state that dispersion binds, as it does a large adsorbed molecule, far too high. The methods' agreement is therefore also counted without it."}], "members": [{"member": "Mn", "note": "Its own record lists a doubt.", "r²SCAN+rVV10": -0.34, "HSE06-D3(BJ)": -0.64, "rev-vdW-DF2": -0.24, "RPBE": 0.36}, {"member": "Ru", "note": "In RPBE another of its products lies lower.", "r²SCAN+rVV10": 1.92, "HSE06-D3(BJ)": 1.92, "rev-vdW-DF2": 1.86, "RPBE": 2.22, "ωB97M-V": 2.03}], "agreement": {"margin": 0.03, "all methods but RPBE": {"on_each_member's_sign": {"agree": 2, "disagree": 0}, "on_each_pair's_order": {"agree": 1, "disagree": 0}}, "all methods": {"on_each_member's_sign": {"agree": 1, "disagree": 1}, "on_each_pair's_order": {"agree": 1, "disagree": 0}}, "HSE06-D3(BJ) against r²SCAN+rVV10": {"on_each_member's_sign": {"agree": 2, "disagree": 0}, "on_each_pair's_order": {"agree": 1, "disagree": 0}, "mean_difference": -0.15, "mean_absolute_difference_as_percent_of_the_mean_size": 13.3, "mean_absolute_difference_in_changes_between_members_as_percent_of_their_mean_size": 13.3}, "rev-vdW-DF2 against r²SCAN+rVV10": {"on_each_member's_sign": {"agree": 2, "disagree": 0}, "on_each_pair's_order": {"agree": 1, "disagree": 0}, "mean_difference": 0.02, "mean_absolute_difference_as_percent_of_the_mean_size": 7.1, "mean_absolute_difference_in_changes_between_members_as_percent_of_their_mean_size": 7.1}, "RPBE against r²SCAN+rVV10": {"on_each_member's_sign": {"agree": 1, "disagree": 1}, "on_each_pair's_order": {"agree": 1, "disagree": 0}, "mean_difference": 0.5, "mean_absolute_difference_as_percent_of_the_mean_size": 44.2, "mean_absolute_difference_in_changes_between_members_as_percent_of_their_mean_size": 17.7}}}]}